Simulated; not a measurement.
{"formula": "Pd6Ag2Ge", "space_group": "P-62m", "property": "Bader charges", "method": {"name": "r²SCAN, with Bader's analysis of the density", "program": "our DFT code", "known_error": "In our tests on over 100 crystals, our DFT code's and VASP's mean charges of an element differed by 0.01 e in the median, and by about 0.3 e at most, in perchlorates, where our DFT code's match a calculation with all the electrons."}, "notes": ["A Bader charge is not an oxidation state: in a salt it's usually smaller, and in an alloy it also counts how the atoms share the space.", "Our own script averages the atoms' charges, and gives any maximum of the density on a bond between two like atoms of a non-metal or metalloid to those atoms.", "Electrons between the atoms, as in an electride, count as an atom's unless the density has a maximum there."], "values": {"mean_charges_e": {"Pd": -0.14, "Ag": 0.11, "Ge": 0.62}, "mean_basin_volumes_Å3": {"Pd": 16.1, "Ag": 15.5, "Ge": 11.8}}, "structure": {"cell": {"a": 7.529, "c": 2.842}, "sites": [["Pd", "3f", 0.2746, 0, 0], ["Pd", "3g", 0.6353, 0, 0.5], ["Ag", "2c", "1/3", "2/3", 0], ["Ge", "1b", 0, 0, 0.5]], "relaxed_in": "r²SCAN", "starting_structure": "a calculated one from the Alexandria database"}, "ground_state": {"method": "r²SCAN", "program": "our DFT code", "energy_above_hull_meV_per_atom": 64, "magnetic_order": "none"}, "run_times": {"this_property": ["Our DFT code, r²SCAN single point with Bader charges (9 atoms, 833 k-points): 34 s on 4 vCPUs (AMD EPYC)."]}}